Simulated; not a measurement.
{"formula": "BeIn2S4", "space_group": "I-42m", "property": "electric field gradients and quadrupole couplings", "method": {"name": "r²SCAN", "program": "dft", "known_error": "In our tests on 74 crystals, 83 quadrupole couplings of various elements lay typically 10% from the measured ones, and within 25% four times in five, though small ones can be far off."}, "notes": ["The gradients are for atoms at rest. Vzz is the tensor's principal value of largest size. A coupling is the size of eQVzz/h, for the isotope's tabulated quadrupole moment Q (Stone, IAEA, INDC(NDS)-0833, 2021).", "Spin–orbit coupling is left out, which can move the gradients at and beside In. In our tests it moved some heavy elements' by next to nothing, and Bi's in Bi₂Se₃ by over half.", "The remaining notes are on the crystal's structure and ground state.", "The gap in r²SCAN is typically 20 to 30% too narrow, by our tests."], "structure": {"cell": {"a": 5.63, "c": 10.083}, "sites": [["Be", "2a", 0, 0, 0], ["In", "4d", 0, 0.5, 0.25], ["S", "8i", 0.2306, 0.2306, 0.1046]], "relaxed_in": "r²SCAN", "starting_structure": "a calculated one, made by putting other elements into a structure from the Materials Project or the Crystallography Open Database and relaxing it with the learned potential PET-OMat"}, "values": {"sites": {"Be": {"Vzz_1e21_V_per_m2": 0.036, "asymmetry": 0.0, "isotope": "9Be", "quadrupole_coupling_size_MHz": 0.046, "highest_NQR_line_MHz": 0.023}, "In": {"Vzz_1e21_V_per_m2": 1.06, "asymmetry": 0.0, "Vzz_axis": "along c", "isotope": "115In", "quadrupole_coupling_size_MHz": 19.7, "highest_NQR_line_MHz": 3.28}, "S": {"Vzz_1e21_V_per_m2": -10.5, "asymmetry": 0.46, "isotope": "33S", "quadrupole_coupling_size_MHz": 17.6, "highest_NQR_line_MHz": 9.08}}}, "ground_state": {"method": "r²SCAN", "program": "dft", "energy_above_hull_meV_per_atom": 19, "magnetic_order": "none"}, "notes_on_the_results": {"notes": ["By Löwdin's projections, In's p orbital along the axis of Vzz holds 0.48 electrons, and the two across it 0.49 each on average. These counts move charge from anions to cations, so they compare only between sites with like neighbours, and to about 0.03 electron. In our tests an imbalance of under 0.2 electron followed the gradient poorly."]}, "run_times": {"this_property": ["r²SCAN single point with electric field gradients (7 atoms, 245 k-points): 10 s on 4 vCPUs (Intel Xeon).", "r²SCAN single point (7 atoms, 245 k-points): 12 s on 4 vCPUs (Intel Xeon).", "Together these used 88 vCPU-seconds."]}}